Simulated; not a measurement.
{"formula": "Ba5Al", "space_group": "C2/m", "property": "plasma frequency and Fermi velocity", "method": {"name": "r²SCAN", "program": "The DFT code and BoltzTraP2 26.3.1", "known_error": "In our tests on 28 metals, its plasma frequencies missed the measured ones by 13% in the median and were mostly too high, most of all in the magnets Fe and FeSn, at 1.7 and 2.6 times the measured."}, "notes": ["BoltzTraP2 interpolated the bands from 1320 irreducible k-points. The sums over the Fermi surface are at 300 K, without spin–orbit coupling. The plasma frequency is Drude's, unscreened. All electrons are taken to have one mean free path λ, which isn't calculated. Correlations that make electrons heavier are left out.", "These are the figures of the magnetic order that is given, and can change much with that order."], "caution": "The crystal's structure or ground state is in some doubt; see the notes after the results.", "values": {"plasma_frequency_eV": 2.01, "rms_fermi_velocity_1e5_m_per_s": 3.19, "resistivity_times_mean_free_path_1e-16_ohm_m2": 40.6, "lowest_plasma_frequency_eV": 1.52, "highest_plasma_frequency_eV": 2.54, "resistivity_times_mean_free_path_along_best_axis_1e-16_ohm_m2": 26.5, "resistivity_times_mean_free_path_along_worst_axis_1e-16_ohm_m2": 64.9, "spin_polarisation_of_current_percent": 7}, "structure": {"cell": {"a": 15.326, "b": 4.379, "c": 11.033, "beta": 115.11}, "sites": [["Ba", "2a", 0, 0, 0], ["Ba", "4i", 0.3395, 0, 0.234], ["Ba", "4i", 0.3751, 0, 0.6203], ["Al", "2c", 0, 0, 0.5]], "relaxed_in": "r²SCAN", "starting_structure": "a calculated one from the Alexandria database"}, "ground_state": {"method": "r²SCAN", "program": "dft", "energy_above_hull_meV_per_atom": 32, "magnetic_order": "ferromagnetic"}, "notes_on_the_results": {"notes": ["The plasma frequency is 2.54 eV along b, 1.82 at 3° from c and 1.52 at 3° from the normal to the bc plane, with a root mean square of 2.01.", "The resistivity times λ is 26.5 × 10⁻¹⁶ Ω m² along b, 48.4 along c and 64.9 normal to the bc plane, with a harmonic mean of 40.6.", "The mean plasma frequency is 1.47 eV for the majority spin and 1.37 eV for the minority spin, which add in squares. In these sums the two spins have 0.38 and 0.46 states per eV and atom, with root-mean-square velocities of 3.47 and 2.94 × 10⁵ m/s. With one relaxation time, the current's spin polarisation is 7%, in favour of the majority spin.", "The remaining notes are on the crystal's structure and ground state.", "DFT often gives a metal weak moments that the real one lacks, so this one's may not be real."]}, "run_times": {"this_property": ["r²SCAN single point with band energies, 7 runs (6 atoms, 288 k-points, spin-polarised): from 26 s (bands at 69 k-points) to 65 s (bands at 1,320 k-points) on 16 vCPUs (AMD EPYC), summing to 4.7 min.", "BoltzTraP2, band interpolation and Boltzmann transport, 4 runs (6 atoms, 10 bands): from 3 s (69 irreducible k-points) to 9 s (1,320 irreducible k-points) on 4 vCPUs (AMD EPYC), summing to 20 s.", "Together these used 77 vCPU-minutes."]}}